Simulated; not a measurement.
{"formula": "CsPaB2O6", "space_group": "Pmn2_1", "property": "electric field gradients and quadrupole couplings", "method": {"name": "r²SCAN", "program": "dft", "known_error": "In our tests on 74 crystals, 83 quadrupole couplings of various elements lay typically 10% from the measured ones, and within 25% four times in five, though small ones can be far off."}, "notes": ["The gradients are for atoms at rest. Vzz is the tensor's principal value of largest size. A coupling is the size of eQVzz/h, for the isotope's tabulated quadrupole moment Q (Stone, IAEA, INDC(NDS)-0833, 2021). A site's number counts its element's sites in the structure's order. The gradients are calculated with harder PAW data than usual, which can change the gradients at elements other than Pa by about a tenth.", "Spin–orbit coupling is left out, which can move the gradients at and beside Pa. In our tests it moved some heavy elements' by next to nothing, and Bi's in Bi₂Se₃ by over half.", "The remaining notes are on the crystal's structure and ground state.", "Few compounds of Pa have been made, so a missing competing phase is likelier than usual.", "Where empty 5f levels set the gap, that in r²SCAN can be far narrower than a hybrid functional's, and we haven't tested it against measurement.", "With spin–orbit coupling a gap in r²SCAN is usually too narrow, so it needn't be nearer the real one than the gap without."], "caution": "Some of these results are doubtful; see the notes after them.", "values": {"sites": {"Cs": {"Vzz_1e21_V_per_m2": 2.79, "asymmetry": 0.82, "isotope": "133Cs", "quadrupole_coupling_size_MHz": 0.231, "highest_NQR_line_MHz": 0.046}, "Pa": {"Vzz_1e21_V_per_m2": -15.0, "asymmetry": 0.48, "Vzz_axis": "at 77° to its shortest bond (to O)"}, "B": {"Vzz_1e21_V_per_m2": 3.06, "asymmetry": 0.22, "isotope": "11B", "quadrupole_coupling_size_MHz": 3.0, "highest_NQR_line_MHz": 1.51}, "O1": {"Vzz_1e21_V_per_m2": 8.43, "asymmetry": 0.61, "isotope": "17O", "quadrupole_coupling_size_MHz": 5.22, "highest_NQR_line_MHz": 1.47}, "O2": {"Vzz_1e21_V_per_m2": 0.86, "asymmetry": 0.71, "isotope": "17O", "quadrupole_coupling_size_MHz": 0.535, "highest_NQR_line_MHz": 0.148}, "O3": {"Vzz_1e21_V_per_m2": -5.08, "asymmetry": 1.0, "isotope": "17O", "quadrupole_coupling_size_MHz": 3.14, "highest_NQR_line_MHz": 0.832}, "O4": {"Vzz_1e21_V_per_m2": -5.16, "asymmetry": 0.98, "isotope": "17O", "quadrupole_coupling_size_MHz": 3.19, "highest_NQR_line_MHz": 0.848}}}, "structure": {"cell": {"a": 7.822, "b": 4.22, "c": 10.405}, "sites": [["Cs", "2a", 0, 0.0516, 0], ["Pa", "2a", 0, 0.3958, 0.3996], ["B", "4b", 0.1613, 0.5174, 0.6847], ["O", "2a", 0, 0.5377, 0.7426], ["O", "2a", 0, 0.8953, 0.3993], ["O", "4b", 0.1834, 0.4125, 0.5622], ["O", "4b", 0.2041, 0.3875, 0.2574]], "relaxed_in": "r²SCAN", "starting_structure": "a guess, made by putting other elements into another crystal's structure, and relaxing or resizing it with learned potentials"}, "ground_state": {"method": "r²SCAN", "program": "dft", "energy_above_hull_meV_per_atom": 7, "magnetic_order": "none"}, "notes_on_the_results": {"notes": ["Where the asymmetry is near 1, Vzz's sign and axis say little."]}, "run_times": {"this_property": ["r²SCAN single point with electric field gradients (20 atoms, 120 k-points, 800 eV cutoff): 3.3 min on 4 vCPUs (Intel Xeon)."]}}